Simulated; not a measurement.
{"series": "Core levels of the products of the adsorption of the carboxylic acids, RCOOH, on Mo(110), with half a layer of O in threefold hollows (2×1)", "what_changes": "the group R", "about": "These values are gathered from the members' own records, and the series may have further members that aren't given here. A pair of members is compared in the methods that have both. The methods disagree on it if two put it in opposite orders, each by more than any stated margin, and it's otherwise too close to tell if one is within that margin. Signs are counted likewise. A percentage is null where the mean size is within the margin. Agreement between methods doesn't show that they're right.", "quantities": [{"quantity": "O 1s binding energy from the Fermi level, in eV", "methods_and_checks": ["Plane-wave PAW DFT in VASP 6.6.1, as the difference of total energies with and without a core hole, corrected on a surface for the hole's periodic images. Each functional takes the same structure, which r²SCAN+rVV10 in our DFT code relaxed, mostly from a learned potential's proposal. Each element's binding energies are tied to one measured line, so the functionals' agreement on their size shows little, and it's their changes between members that test them. The runs have a frozen core, and on our test molecules r²SCAN's 2p shifts of Al, Si, P and S were on average 6 to 7% larger than all-electron PySCF's, by up to 0.6 eV, and some metals' were off by as large a share or more. A small shift whose initial- and final-state parts nearly cancel can be off by a larger one. A member with unlike atoms of an element gives the sort that its note names. Unless the quantity names an element, that atom can be of another element from one member to the next, as the one that binds comes first. Outside metals each face has its own zero, its vacuum level, so a change of binding energy between faces includes that of their potentials, and spectra wouldn't show it as it stands. Members can differ in their site and coverage, and their own records have the known errors."], "members": [{"member": "HCOOH", "note": "1s of O in CHO2, bonded to C, and to 2 Mo of the surface", "r²SCAN": 532.14, "RPBE": 532.05, "PBEsol": 532.19}, {"member": "CF3COOH", "note": "1s of O in C2F3O2, bonded to C, and to 3 Mo of the surface; its sort is unchecked against measurements", "r²SCAN": 532.34, "RPBE": 532.27, "PBEsol": 532.46}], "agreement": {"margin": 0.1, "all methods": {"on_each_member's_sign": {"agree": 2, "disagree": 0}, "on_each_pair's_order": {"agree": 1, "disagree": 0}}, "RPBE against r²SCAN": {"on_each_member's_sign": {"agree": 2, "disagree": 0}, "on_each_pair's_order": {"agree": 1, "disagree": 0}, "mean_difference": -0.08, "mean_absolute_difference_as_percent_of_the_mean_size": 0.0, "mean_absolute_difference_in_changes_between_members_as_percent_of_their_mean_size": 10.0}, "PBEsol against r²SCAN": {"on_each_member's_sign": {"agree": 2, "disagree": 0}, "on_each_pair's_order": {"agree": 1, "disagree": 0}, "mean_difference": 0.085, "mean_absolute_difference_as_percent_of_the_mean_size": 0.0, "mean_absolute_difference_in_changes_between_members_as_percent_of_their_mean_size": 35.0}}}, {"quantity": "shift of the named atom's line from the free molecule's, in eV", "methods_and_checks": ["Plane-wave PAW DFT in VASP 6.6.1, as the difference of total energies with and without a core hole, corrected on a surface for the hole's periodic images. Each functional takes the same structure, which r²SCAN+rVV10 in our DFT code relaxed, mostly from a learned potential's proposal. Each element's binding energies are tied to one measured line, so the functionals' agreement on their size shows little, and it's their changes between members that test them. The runs have a frozen core, and on our test molecules r²SCAN's 2p shifts of Al, Si, P and S were on average 6 to 7% larger than all-electron PySCF's, by up to 0.6 eV, and some metals' were off by as large a share or more. A small shift whose initial- and final-state parts nearly cancel can be off by a larger one. A member with unlike atoms of an element gives the sort that its note names. Unless the quantity names an element, that atom can be of another element from one member to the next, as the one that binds comes first. Outside metals each face has its own zero, its vacuum level, so a change of binding energy between faces includes that of their potentials, and spectra wouldn't show it as it stands. Members can differ in their site and coverage, and their own records have the known errors."], "members": [{"member": "HCOOH", "note": "1s of O in CHO2, bonded to C, and to 2 Mo of the surface; counted from free HCOOH's O bonded to C", "r²SCAN": -1.64, "RPBE": -1.85, "PBEsol": -1.62}, {"member": "CF3COOH", "note": "1s of O in C2F3O2, bonded to C, and to 3 Mo of the surface; counted from free CF3COOH's O bonded to C; its sort is unchecked against measurements", "RPBE": -2.11, "PBEsol": -1.87}]}, {"quantity": "C 1s binding energy from the Fermi level, in eV", "methods_and_checks": ["Plane-wave PAW DFT in VASP 6.6.1, as the difference of total energies with and without a core hole, corrected on a surface for the hole's periodic images. Each functional takes the same structure, which r²SCAN+rVV10 in our DFT code relaxed, mostly from a learned potential's proposal. Each element's binding energies are tied to one measured line, so the functionals' agreement on their size shows little, and it's their changes between members that test them. The runs have a frozen core, and on our test molecules r²SCAN's 2p shifts of Al, Si, P and S were on average 6 to 7% larger than all-electron PySCF's, by up to 0.6 eV, and some metals' were off by as large a share or more. A small shift whose initial- and final-state parts nearly cancel can be off by a larger one. A member with unlike atoms of an element gives the sort that its note names. Unless the quantity names an element, that atom can be of another element from one member to the next, as the one that binds comes first. Outside metals each face has its own zero, its vacuum level, so a change of binding energy between faces includes that of their potentials, and spectra wouldn't show it as it stands. Members can differ in their site and coverage, and their own records have the known errors."], "members": [{"member": "HCOOH", "note": "1s of C in CHO2, bonded to H and 2 O", "r²SCAN": 287.06, "RPBE": 286.83, "PBEsol": 286.91}, {"member": "CF3COOH", "note": "1s of C in C2F3O2, bonded to 2 O and C; its sort is unchecked against measurements", "r²SCAN": 287.48, "RPBE": 287.22, "PBEsol": 287.35}], "agreement": {"margin": 0.1, "all methods": {"on_each_member's_sign": {"agree": 2, "disagree": 0}, "on_each_pair's_order": {"agree": 1, "disagree": 0}}, "RPBE against r²SCAN": {"on_each_member's_sign": {"agree": 2, "disagree": 0}, "on_each_pair's_order": {"agree": 1, "disagree": 0}, "mean_difference": -0.245, "mean_absolute_difference_as_percent_of_the_mean_size": 0.1, "mean_absolute_difference_in_changes_between_members_as_percent_of_their_mean_size": 7.1}, "PBEsol against r²SCAN": {"on_each_member's_sign": {"agree": 2, "disagree": 0}, "on_each_pair's_order": {"agree": 1, "disagree": 0}, "mean_difference": -0.14, "mean_absolute_difference_as_percent_of_the_mean_size": 0.0, "mean_absolute_difference_in_changes_between_members_as_percent_of_their_mean_size": 4.8}}}, {"quantity": "shift from the substrate's own line, of a surface atom that the species has changed, in eV", "methods_and_checks": ["Plane-wave PAW DFT in VASP 6.6.1, as the difference of total energies with and without a core hole, corrected on a surface for the hole's periodic images. Each functional takes the same structure, which r²SCAN+rVV10 in our DFT code relaxed, mostly from a learned potential's proposal. Each element's binding energies are tied to one measured line, so the functionals' agreement on their size shows little, and it's their changes between members that test them. The runs have a frozen core, and on our test molecules r²SCAN's 2p shifts of Al, Si, P and S were on average 6 to 7% larger than all-electron PySCF's, by up to 0.6 eV, and some metals' were off by as large a share or more. A small shift whose initial- and final-state parts nearly cancel can be off by a larger one. A member with unlike atoms of an element gives the sort that its note names. Unless the quantity names an element, that atom can be of another element from one member to the next, as the one that binds comes first. Outside metals each face has its own zero, its vacuum level, so a change of binding energy between faces includes that of their potentials, and spectra wouldn't show it as it stands. Members can differ in their site and coverage, and their own records have the known errors."], "members": [{"member": "HCOOH", "note": "3d5/2 of surface Mo bonded to O and 10 Mo, and to O of the species", "r²SCAN": 0.39, "RPBE": 0.34, "PBEsol": 0.34}, {"member": "CF3COOH", "note": "3d5/2 of surface Mo bonded to O and 10 Mo, and to O of the species; its sort is unchecked against measurements", "r²SCAN": 0.34, "RPBE": 0.3, "PBEsol": 0.3}], "agreement": {"margin": 0.1, "all methods": {"on_each_member's_sign": {"agree": 2, "disagree": 0}, "on_each_pair's_order": {"agree": 0, "disagree": 0, "too_close_to_tell": 1}}, "RPBE against r²SCAN": {"on_each_member's_sign": {"agree": 2, "disagree": 0}, "on_each_pair's_order": {"agree": 0, "disagree": 0, "too_close_to_tell": 1}, "mean_difference": -0.045, "mean_absolute_difference_as_percent_of_the_mean_size": 12.3, "mean_absolute_difference_in_changes_between_members_as_percent_of_their_mean_size": null}, "PBEsol against r²SCAN": {"on_each_member's_sign": {"agree": 2, "disagree": 0}, "on_each_pair's_order": {"agree": 0, "disagree": 0, "too_close_to_tell": 1}, "mean_difference": -0.045, "mean_absolute_difference_as_percent_of_the_mean_size": 12.3, "mean_absolute_difference_in_changes_between_members_as_percent_of_their_mean_size": null}}}]}